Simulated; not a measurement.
{"formula": "ZnIn2SnP4", "space_group": "I-42m", "property": "point defect", "of": {"defect": "C on P's site"}, "method": {"name": "DD-RSH-CAM supercell at one k-point, with the atoms held where r²SCAN left them after a search in PBEsol, and corrected for its size", "program": "VASP 6.6.1, with our DFT code for the band gap and the permittivities, and pydefect 0.10.1 for the correction", "known_error": "Four deep acceptors' levels were 0.4 to 1.2 eV deeper than measured."}, "notes": ["Only the nearest neighbours are listed, so longer bonds may be left out.", "A shallow level's depth isn't the hybrid's own, since the model takes its mass and permittivity from the study in r²SCAN."], "structure": {"cell": {"a": 5.775, "c": 11.587}, "sites": [["Zn", "2a", 0, 0, 0], ["In", "4d", 0, 0.5, 0.25], ["Sn", "2b", 0, 0, 0.5], ["P", "8i", 0.2401, 0.2401, 0.1189]], "relaxed_in": "r²SCAN", "starting_structure": "a calculated one, made by putting other elements into a structure from the Materials Project or the Crystallography Open Database and relaxing it with the learned potential PET-OMat"}, "values": {"host_band_gap_eV": 1.52, "stable_charges": [0, -1], "transition_levels": [{"charges": "0/-1", "above_valence_band_eV": 0.03, "below_conduction_band_eV": 1.49, "kind": "shallow acceptor"}]}, "ground_state": {"method": "r²SCAN", "program": "our DFT code", "energy_above_hull_meV_per_atom": 8, "magnetic_order": "none"}, "notes_on_the_results": {"notes": ["Charges from +3 to −1 were calculated, in a supercell of 48 atoms whose images lie 10.8 Å apart. There, at one mean-value k-point, away from Γ, VASP relaxed 16 defect structures with PBEsol, and then, with r²SCAN, the best at each charge that the defect held. A relaxation stops, often at its first step in the second functional, once it is predicted to gain under 4 meV more in the first or 8 meV in the second, and that gain is counted. One that runs out of steps may have up to 50 meV left. The size correction (after Kumagai and Oba) uses a static permittivity of 12.8.", "VASP then ran DD-RSH-CAM on two of the defect's structures and on the perfect cell, with the atoms held. Those are the states that were stable in r²SCAN or might become so, and the hybrid hasn't tested any other charge. The valence-band top is the perfect cell's highest level, moved by r²SCAN's step from its k-point to the true top, and the gap of 1.5 eV is DD-RSH-CAM's by our DFT code. These values leave out spin–orbit coupling, which narrows the ground state's gap by 0.03 eV. DD-RSH-CAM's share of exact exchange falls from 100% at short range to 10% at long range, which is the inverse of the crystal's electronic permittivity, and is half way between at 0.4 Å.", "As the Fermi level rises through the gap, the defect's charge goes from 0 to −1. (0/−1) is shallow: no deeper state of its hole was found, and a hydrogen-like model with a calculated band mass of 0.41 free-electron masses binds it by roughly 0.034 eV. No positive state was found to be stable in the gap.", "Counting from the valence-band top, the study from r²SCAN's energies, in HSE06's gap of 1.5 eV, has (0/−1) shallow, about 0.034 eV from the valence-band top by a hydrogen-like model.", "At a charge of −1, it has 1 Zn at 2.06 Å, 1 Sn at 2.18 Å and 2 In at 2.23 Å, where P had 1 Zn at 2.40 Å, 1 Sn at 2.53 Å and 2 In at 2.55 Å.", "The remaining notes are on the crystal's structure and ground state.", "At its size, the gap in r²SCAN is typically 20 to 40% too narrow, by our tests, and can be under half the real one."]}, "run_times": {"this_property": ["Our DFT code, r²SCAN DFPT permittivity and Born charges with their ground state (8 atoms, 147 k-points, 8×8×8 k-mesh for the density and further k-points of its own for the field's response): 76 s on 16 vCPUs (AMD EPYC).", "Our DFT code, RPA@r²SCAN dielectric matrix at one q-point with its ground state (8 atoms, 4 k-points, 806 empty bands, 150 eV screening cutoff): 12 s on 16 vCPUs (AMD EPYC).", "Our DFT code, DD-RSH-CAM single point (8 atoms, 75 k-points): 26 s on 16 vCPUs (AMD EPYC).", "Our DFT code, DD-RSH-CAM's screened stand-in single point with band energies (8 atoms, 75 k-points, bands at 3 k-points): 81 s on 16 vCPUs (AMD EPYC).", "Our DFT code, r²SCAN single point (8 atoms, 75 k-points): 7 s on 4 vCPUs (AMD EPYC).", "Our DFT code, HSE06 single point with band energies (8 atoms, 75 k-points, bands at 3 k-points): 55 s on 16 vCPUs (AMD EPYC).", "Our DFT code, r²SCAN single point with band energies (8 atoms, 5×5×5 k-mesh, bands at 4 k-points): 8 s on 4 vCPUs (AMD EPYC).", "Our DFT code, r²SCAN DFPT Γ-point phonons, permittivity and Born charges with their ground state (8 atoms, 147 k-points, 8×8×8 k-mesh for the density and further k-points of its own for the field's response): 92 s on 16 vCPUs (AMD EPYC).", "pydefect, finite-size charge corrections, 18 runs: 2 to 4 s each on 4 vCPUs (AMD EPYC), summing to 52 s.", "Its runs, timed or not, include those on the perfect crystal, and the semilocal search for the defect's structures."]}}